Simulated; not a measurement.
{"formula": "Ta2Pd3Se8", "space_group": "Pbam", "property": "point defect", "of": {"defect": "Br on Se's site", "site": ["Se", "4h", 0.0679, 0.3759, 0.5]}, "method": {"name": "HSE06 supercell at one k-point, with the atoms held where r²SCAN left them after a search in PBEsol, and corrected for its size", "program": "VASP 6.6.1, with our DFT code for the band gap and the permittivities, and pydefect 0.10.1 for the correction"}, "notes": ["Only the nearest neighbours are listed, so longer bonds may be left out."], "caution": "Some of these results are doubtful; see the notes after them.", "values": {"host_band_gap_eV": 1.24, "stable_charges": [1, 0], "transition_levels": [{"charges": "+1/0", "above_valence_band_eV": 0.92, "below_conduction_band_eV": 0.31}]}, "structure": {"cell": {"a": 11.053, "b": 15.456, "c": 3.583}, "sites": [["Pd", "2a", 0, 0, 0], ["Pd", "4g", 0.1406, 0.2782, 0], ["Ta", "4h", 0.2007, 0.8769, 0.5], ["Se", "4g", 0.0322, 0.8434, 0], ["Se", "4g", 0.2223, 0.9996, 0], ["Se", "4h", 0.0679, 0.3759, 0.5], ["Se", "4h", 0.2334, 0.7134, 0.5]], "relaxed_in": "r²SCAN", "starting_structure": "a calculated one from the Materials Project"}, "ground_state": {"method": "r²SCAN", "program": "our DFT code", "energy_above_hull_meV_per_atom": 0, "magnetic_order": "none"}, "notes_on_the_results": {"notes": ["Charges from +1 to −1 were calculated, in a supercell of 78 atoms whose images lie 10.7 Å apart. There, at one mean-value k-point, away from Γ, VASP relaxed twelve defect structures with PBEsol, and then, with r²SCAN, the best at each charge that the defect held. A relaxation stops, often at its first step in the second functional, once it is predicted to gain under 4 meV more in the first or 8 meV in the second, and that gain is counted. One that runs out of steps may have up to 50 meV left. The size correction (after Kumagai and Oba) uses a static permittivity of 11.5 to 17.7 by axis. Of three sites it is on the one that is lowest at a charge of +1, by 0.00 and 0.27 eV in PBEsol. Its other charges were started only there, and on another site its levels may differ. Of the four sites that Se has, only three were calculated.", "VASP then ran HSE06 on three of the defect's structures and on the perfect cell, with the atoms held. Those are the states that were stable in r²SCAN or might become so, and the hybrid hasn't tested any other charge. The valence-band top is the perfect cell's highest level, moved by r²SCAN's step from its k-point to the true top, and the gap of 1.2 eV is HSE06's by our DFT code. These values leave out spin–orbit coupling, which narrows the ground state's gap by 0.02 eV.", "As the Fermi level rises through the gap, the defect's charge goes from +1 to 0. (+1/0) lies 0.92 eV above the valence-band top and 0.31 eV below the conduction-band bottom. No negative state was found to be stable in the gap (though the crossing (0/−1) lies only 0.14 eV inside the conduction band).", "Counting from the valence-band top, the study from r²SCAN's energies, in the same gap, has (+1/0) at 0.84 eV.", "At a charge of +1, it has 2 Pd at 2.56 Å and 1 Ta at 2.68 Å, where Se had 2 Pd at 2.48 Å and 1 Ta at 2.56 Å. At a charge of 0, with one unpaired electron and 49% of the atoms' spin on two Pd, it has 2 Pd at 2.61 Å and 1 Ta at 2.68 Å, where Se had 2 Pd at 2.48 Å and 1 Ta at 2.56 Å.", "At a charge of −1 the extra electrons spread widely from each of the search's usual starting structures that settled in PBEsol, whose conduction band lies too low. So four distorted starting structures were relaxed again at a k-point where that band lies 0.41 eV higher. None gave a settled structure with those electrons localised in the gap. A DX centre isn't ruled out.", "The remaining notes are on the crystal's structure and ground state.", "At its size, the gap in r²SCAN is typically 20 to 40% too narrow, by our tests, and can be under half the real one."], "on_the_method": {"known_error": "Twenty donors' levels were 0.13 eV from measured ones on average, but the eight deeper than 0.1 eV were 0.3 off and the worst 1.2."}}, "run_times": {"this_property": ["Our DFT code, r²SCAN single point (26 atoms, 20 k-points): 28 s on 4 vCPUs (AMD EPYC).", "Our DFT code, HSE06 single point with band energies (26 atoms, 24 k-points, bands at 5 k-points): 6.0 min on 32 vCPUs (AMD EPYC).", "Our DFT code, HSE06 single point (26 atoms, 24 k-points): 4.1 min on 32 vCPUs (AMD EPYC).", "Our DFT code, r²SCAN single point with band energies (26 atoms, 32 k-points, bands at 4 k-points): 44 s on 4 vCPUs (AMD EPYC).", "Our DFT code, r²SCAN DFPT Γ-point phonons, permittivity and Born charges with their ground state (26 atoms, 40 k-points, 144-point k-mesh for the density and further k-points of its own for the field's response): 18 s on one H100 GPU.", "pydefect, finite-size charge corrections, 18 runs: 2 to 4 s each on 4 vCPUs, summing to 44 s.", "Its runs, timed or not, include those on the perfect crystal, and the semilocal search for the defect's structures."]}}